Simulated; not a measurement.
{"formula": "Zr3NiSb7", "space_group": "Pnma", "property": "plasma frequency and Fermi velocity", "method": {"name": "r²SCAN", "program": "The DFT code and BoltzTraP2 26.3.1", "known_error": "In our tests on 28 metals, its plasma frequencies missed the measured ones by 13% in the median and were mostly too high, most of all in the magnets Fe and FeSn, at 1.7 and 2.6 times the measured."}, "notes": ["BoltzTraP2 interpolated the bands from 720 irreducible k-points. The sums over the Fermi surface are at 300 K, without spin–orbit coupling. The plasma frequency is Drude's, unscreened. All electrons are taken to have one mean free path λ, which isn't calculated. Correlations that make electrons heavier are left out."], "structure": {"cell": {"a": 17.617, "b": 3.953, "c": 14.439}, "sites": [["Zr", "4c", 0.1077, 0.25, 0.0896], ["Zr", "4c", 0.1294, 0.25, 0.5291], ["Zr", "4c", 0.1533, 0.25, 0.8089], ["Ni", "4c", 0.0619, 0.25, 0.3112], ["Sb", "4c", 0.209, 0.25, 0.3136], ["Sb", "4c", 0.2528, 0.25, 0.9779], ["Sb", "4c", 0.272, 0.25, 0.6449], ["Sb", "4c", 0.4098, 0.25, 0.175], ["Sb", "4c", 0.4294, 0.25, 0.439], ["Sb", "4c", 0.4626, 0.25, 0.9229], ["Sb", "4c", 0.4782, 0.25, 0.7028]], "relaxed_in": "r²SCAN", "starting_structure": "a measured one from the Crystallography Open Database"}, "values": {"plasma_frequency_eV": 1.99, "rms_fermi_velocity_1e5_m_per_s": 3.48, "resistivity_times_mean_free_path_1e-16_ohm_m2": 47.9, "lowest_plasma_frequency_eV": 0.79, "highest_plasma_frequency_eV": 2.72, "resistivity_times_mean_free_path_along_best_axis_1e-16_ohm_m2": 26.2, "resistivity_times_mean_free_path_along_worst_axis_1e-16_ohm_m2": 208}, "ground_state": {"method": "r²SCAN", "program": "dft", "energy_above_hull_meV_per_atom": 14, "magnetic_order": "none"}, "notes_on_the_results": {"notes": ["The plasma frequency is 2.72 eV along b, 1.95 along c and 0.79 along a, with a root mean square of 1.99. On their own k-mesh, these sums have 0.28 states per eV and atom at the Fermi level.", "The resistivity times λ is 26.2 × 10⁻¹⁶ Ω m² along b, 51.0 along c and 208 along a, with a harmonic mean of 47.9."]}, "run_times": {"this_property": ["r²SCAN single point with band energies, 10 runs (44 atoms, 60 k-points): from 50 s (bands at 25 k-points) to 6.7 min (bands at 320 k-points) on 16 vCPUs (AMD EPYC), summing to 44 min.", "BoltzTraP2, band interpolation and Boltzmann transport, 5 runs (44 atoms): from 3 s (18 bands, 25 irreducible k-points) to 8 s (20 bands, 720 irreducible k-points) on 4 vCPUs (AMD EPYC), summing to 23 s.", "Together these used 12 vCPU-hours."]}}